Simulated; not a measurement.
{"formula": "CsHoZnTe3", "space_group": "Cmcm", "property": "phonon spectrum", "method": {"name": "harmonic phonons by finite displacements in r²SCAN+rVV10", "program": "Our DFT code for the forces and phonopy 4.13 for the interpolation, with our own scripts for the force constants and sums", "known_error": "In our tests of r²SCAN on insulators without moments, the highest optical frequency at Γ, without any longitudinal shift, was typically 1.3% from the measured one (91 crystals) and the entropy at 298 K 1.2% (62), with nine in ten within about 6 and 4%, but one soft polar mode was 30% too low."}, "notes": ["The force constants are from frozen waves at 6 distinct wavevectors, on a superlattice that is at least 8 Å across.", "The LO–TO splitting is from Born charges and ε∞ found by perturbation theory in our DFT code with r²SCAN.", "The optical frequencies at Γ are without the shift of the longitudinal modes.", "On a superlattice under 10 Å across the displacements may be off by 5% or more, since it has few of the long waves on which they rest.", "The sums over the modes are given whether or not the crystal survives to each temperature, and leave out anharmonicity and thermal expansion.", "The sums also lack the part of the 4f electrons that are held in the core.", "An instability between the calculated wavevectors could be missed, as could a weak one to a uniform strain.", "The Debye temperature is that of a Debye spectrum with the same mean frequency, and can lie far from the usual one, which rests on the sound waves.", "The dispersion's lines are in the reciprocal axes of the conventional cell, and run from Γ up to the wave that doubles the primitive cell. A point with * is interpolated, which is least sure for the lowest branches, and can make a real mode imaginary. At ζ = 0 the longitudinal modes have their shift for that direction. On a superlattice under 10 Å across, a low mode with * can be off by half or more, as one was in our test of HfVGe.", "Wavevectors q are in the reciprocal axes of the conventional cell. After ≡ comes the shortest equivalent one.", "Our tests of these vibrations against measurement had no crystal with a partly filled 4f shell in the core.", "The values leave out spin–orbit coupling.", "The remaining notes are on the crystal's structure and ground state.", "Ho is calculated as trivalent, with its 4f electrons held in the core, so their moment and levels are left out. Its PAW file is pslibrary's, regenerated with an added f projector that was set by agreement with VASP.", "The gap in r²SCAN+rVV10 is typically 20 to 30% too narrow, by our tests.", "With spin–orbit coupling a gap in r²SCAN+rVV10 is usually too narrow, so it needn't be nearer the real one than the gap without.", "The ground state's values with spin–orbit coupling are our DFT code's without it, plus the changes that VASP finds in r²SCAN, since our DFT code can't add it with our PAW files that hold 4f electrons in the core."], "caution": "The crystal's structure or ground state is in some doubt; see the notes after the results.", "values": {"has_imaginary_modes": false, "highest_frequency_cm-1": 198, "optical_frequencies_at_gamma_cm-1": [29, 39, 42, 45, 48, 54, 59, 60, 61, 63, 63, 66, 67, 70, 93, 96, 99, 105, 106, 109, 117, 123, 126, 126, 127, 128, 137, 138, 142, 163, 184, 190, 190], "highest_longitudinal_frequency_at_gamma_cm-1": 198, "frequencies_at_zone_boundary_cm-1": {"q = (1, 0, 0) ≡ (0, 1, 0)": [16, 23, 26, 33, 39, 40, 44, 45, 48, 49, 56, 60, 63, 66, 69, 72, 76, 93, 96, 101, 105, 106, 109, 117, 123, 126, 126, 128, 129, 136, 138, 144, 164, 186, 190, 194], "q = (0, 0, 1/2)": [17, 17, 24, 24, 40, 40, 51, 51, 56, 56, 60, 60, 63, 63, 67, 67, 81, 81, 94, 94, 106, 106, 113, 113, 126, 126, 127, 127, 135, 135, 152, 152, 172, 172, 196, 196], "q = (1, 0, 1/2) ≡ (0, 1, 1/2)": [25, 25, 32, 32, 40, 40, 47, 47, 53, 53, 56, 56, 60, 60, 72, 72, 82, 82, 94, 94, 106, 106, 113, 113, 126, 126, 127, 127, 136, 136, 146, 146, 173, 173, 194, 194], "q = (1/2, 1/2, 0)": [37, 41, 42, 47, 51, 53, 53, 56, 58, 60, 63, 66, 68, 79, 80, 83, 87, 90, 97, 104, 107, 119, 120, 120, 122, 124, 124, 132, 134, 134, 141, 150, 157, 161, 183, 191], "q = (1/2, 1/2, 1/2)": [40, 40, 46, 46, 55, 55, 56, 56, 59, 59, 66, 66, 71, 71, 80, 80, 86, 86, 101, 101, 113, 113, 120, 120, 122, 122, 129, 129, 134, 134, 152, 152, 155, 155, 188, 188]}, "dispersion_cm-1": {"(ζ, 0, 0)": {"ζ = 0": [0, 0, 0, 29, 39, 42, 45, 48, 54, 59, 61, 61, 63, 63, 66, 67, 70, 93, 96, 99, 105, 109, 117, 120, 123, 125, 126, 127, 137, 138, 142, 158, 163, 184, 189, 190], "ζ = 1/2*": [38, 40, 43, 46, 49, 53, 55, 55, 56, 60, 64, 66, 67, 80, 80, 84, 86, 90, 97, 104, 107, 119, 120, 120, 122, 124, 124, 132, 134, 134, 141, 150, 157, 161, 183, 191], "ζ = 1": [16, 23, 26, 33, 39, 40, 44, 45, 48, 49, 56, 60, 63, 66, 69, 72, 76, 93, 96, 101, 105, 106, 109, 117, 123, 126, 126, 128, 129, 136, 138, 144, 164, 186, 190, 194]}, "(0, ζ, 0)": {"ζ = 0": [0, 0, 0, 29, 39, 42, 45, 48, 54, 59, 60, 61, 63, 63, 66, 67, 80, 93, 96, 99, 105, 105, 109, 117, 123, 125, 126, 127, 128, 137, 138, 147, 163, 190, 190, 190], "ζ = 1/2*": [11, 15, 21, 28, 39, 43, 44, 44, 51, 55, 58, 60, 62, 65, 68, 73, 76, 93, 96, 100, 105, 106, 109, 117, 123, 126, 126, 128, 128, 137, 138, 145, 164, 187, 190, 193], "ζ = 1": [16, 23, 26, 33, 39, 40, 44, 45, 48, 49, 56, 60, 63, 66, 69, 72, 76, 93, 96, 101, 105, 106, 109, 117, 123, 126, 126, 128, 129, 136, 138, 144, 164, 186, 190, 194]}, "(0, 0, ζ)": {"ζ = 0": [0, 0, 0, 29, 39, 42, 45, 48, 54, 59, 60, 61, 63, 63, 66, 70, 74, 93, 96, 99, 105, 105, 109, 117, 123, 126, 127, 128, 133, 137, 142, 159, 163, 184, 189, 198], "ζ = 1/4*": [9, 13, 22, 28, 33, 47, 47, 48, 53, 60, 61, 61, 61, 64, 66, 69, 76, 92, 93, 95, 105, 105, 111, 116, 124, 127, 127, 128, 134, 136, 146, 157, 166, 179, 192, 198], "ζ = 1/2": [17, 17, 24, 24, 40, 40, 51, 51, 56, 56, 60, 60, 63, 63, 67, 67, 81, 81, 94, 94, 106, 106, 113, 113, 126, 126, 127, 127, 135, 135, 152, 152, 172, 172, 196, 196]}}, "density_of_states": {"bin_width_cm-1": 10, "percent_of_modes": [0, 1, 2, 5, 8, 12, 10, 6, 5, 4, 7, 4, 12, 7, 3, 4, 3, 1, 3, 3]}, "mean_frequency_cm-1": 96, "mean_frequency_by_element_cm-1": {"Cs": 55, "Ho": 92, "Zn": 128, "Te": 101}, "debye_temperature_of_the_mean_frequency_K": 184, "widest_gap_cm-1": 0, "zero_point_energy_meV_per_atom": 17.9, "vibrational_free_energy_meV_per_atom": {"50 K": 16, "100 K": 8, "200 K": -24, "298 K": -68, "600 K": -247, "1000 K": -544}, "vibrational_entropy_J_per_K_mol_atoms": {"50 K": 9.8, "100 K": 22.2, "200 K": 37.9, "298 K": 47.5, "600 K": 64.8, "1000 K": 77.4}, "isochoric_heat_capacity_J_per_K_mol_atoms": {"50 K": 14.2, "100 K": 20.9, "200 K": 23.8, "298 K": 24.4, "600 K": 24.8, "1000 K": 24.9}, "isochoric_specific_heat_at_298_K_J_per_g_K": 0.196, "mean_on_site_force_constant_N_per_m": {"Cs": 26, "Ho": 98, "Zn": 74, "Te": 88}, "rms_displacement_along_one_axis_at_298_K_Å": {"Cs": 0.157, "Ho": 0.113, "Zn": 0.131, "Te": 0.114}, "rms_displacement_along_one_axis_at_0_K_Å": {"Cs": 0.051, "Ho": 0.038, "Zn": 0.051, "Te": 0.041}, "rms_displacement_by_axis_at_298_K_Å": {"Cs": {"a": 0.144, "b": 0.141, "c": 0.183}, "Ho": {"a": 0.102, "b": 0.132, "c": 0.104}, "Zn": {"a": 0.129, "b": 0.146, "c": 0.117}, "Te": {"a": 0.11, "b": 0.121, "c": 0.111}}}, "structure": {"cell": {"a": 4.364, "b": 16.744, "c": 11.568}, "sites": [["Cs", "4c", 0, 0.2554, 0.25], ["Ho", "4a", 0, 0, 0], ["Zn", "4c", 0, 0.5402, 0.25], ["Te", "4c", 0, 0.9419, 0.25], ["Te", "8f", 0, 0.3775, 0.5562]], "relaxed_in": "r²SCAN+rVV10", "starting_structure": "a measured one from the Crystallography Open Database"}, "ground_state": {"method": "r²SCAN+rVV10", "program": "our DFT code", "energy_above_hull_meV_per_atom": 0, "magnetic_order_without_4f_moments": "none"}, "notes_on_the_results": {"notes": ["The zone's boundary is listed only where a wave doubles the cell. The softest mode there has 55% of its kinetic energy on Te and 32% on Ho, and moves the atoms mostly along c.", "The spectrum has no gap wider than 6 cm⁻¹.", "The remaining notes are on the crystal's structure and ground state.", "The ground state's band edges weren't searched for again with spin–orbit coupling, so its gap with that may be too wide."]}, "run_times": {"this_property": ["Our DFT code, r²SCAN+rVV10 single point (12 atoms, 80 k-points): 24 s on 4 vCPUs (AMD EPYC).", "Our DFT code, r²SCAN+rVV10 single point, 55 runs: from 14 s (12 atoms, 80 k-points) to 61 s (24 atoms, 40 k-points) on 16 vCPUs, summing to 34 min.", "Our DFT code, r²SCAN DFPT permittivity and Born charges with their ground state (12 atoms, 48 k-points, 768-point k-mesh for the field's response in a reduced basis): 4.5 min on 16 vCPUs (AMD EPYC).", "phonopy, phonon spectrum and thermal properties from given force constants (12 atoms): 2 s on 4 vCPUs (AMD EPYC).", "phonopy, phonon density of states from given force constants (12 atoms): 1 s on 4 vCPUs (AMD EPYC).", "phonopy, phonon dispersion from given force constants (12 atoms): 2 s on 4 vCPUs (AMD EPYC).", "Together these used 10 vCPU-hours."]}}